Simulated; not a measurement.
{"material": "Si₀.₀₃₁₂₅Ge₀.₉₆₈₇₅/AlAs on Ge(110)", "family": "junctions between semiconductors of different families", "design": {"substrate": "Ge", "face": "110", "first": "Si0.03125Ge0.96875", "second": "AlAs"}, "junction": "Si₀.₀₃₁₂₅Ge₀.₉₆₈₇₅/AlAs on Ge(110)", "substrate": "Ge", "face": "110", "method": "VASP. Each layer is strained to the substrate's lattice and relaxed in r²SCAN+rVV10. Its band edges are HSE06's, plus the shift that spin–orbit coupling gives the valence edge in r²SCAN. A superlattice of the two, relaxed in r²SCAN, lines them up. An alloy's conduction edge is the centre of its lowest unfolded valley. Its valence edge comes from the centre of its cell's three top levels, split again by the standard three-band formula, with its parents' calculated splitting under this strain and the cell's own strength of spin–orbit coupling.", "check_against_measurements": {"summary": "Against 14 measured junctions between families, the barrier for holes missed by 0.38 eV on average and by up to 0.75. Ten have germanium or its tin alloy as one side, six of them from one laboratory, and all ten steps came out too large in size. Only two join a III–V to a II–VI, and both came out about 0.2 eV too small. The other two, with silicon and copper chloride, came out 0.6 eV too small, and silicon-rich layers were left out of these rules after that was seen. Ten were measured on (001), where the offset depends on the interface's make-up, and all were calculated on (110). Barriers for electrons missed by 0.34 on average, their changes were no better than predicting none, and the gaps weren't scored.", "properties": {"barrier for holes": {"bar": "missed, with values 0.38 eV off on average against a bar of 0.34, though its error in a change is 0.17 where predicting no change has 0.49", "least_change_taken_as_resolved": "0.65 eV"}}, "failed": {"barrier for electrons": "an error in a change of 0.34 eV, against a bar of 0.17 and 0.33 for predicting no change"}}, "limits": "The atoms are at rest and the interfaces abrupt. Each layer is taken as coherent and uniform, whether or not it could be grown so. This method's gaps are mostly too small, by up to about 0.3 eV in cubic III–V compounds, 0.5 in cubic II–VI ones and 0.9 in ZnO, so it can close a narrow gap that is really open. Real interfaces between families mix and dope each other, which is left out. Against the centre of the top levels in cells of 256 atoms, in r²SCAN without spin–orbit coupling, an alloy's valence edge was mostly within 0.04 eV, but up to 0.12 too low in alloys of very unlike anions, whose highest, partly localised level lay up to 0.18 above it. The small cell also mixes the valleys, so the conduction edge can lie 0.3 eV above the cell's lowest level, and is then uncertain by about 0.1.", "definition": "A barrier is the step in energy that a carrier meets in passing from the first layer into the second, as the mean of the superlattice's two interfaces. For electrons it is the second layer's conduction edge less the first's, and for holes the first layer's valence edge less the second's.", "barriers_eV": {"HSE06": {"electrons": -0.003, "holes": 1.252}, "HSE06 with spin–orbit coupling": {"electrons": -0.003, "holes": 1.246}}, "alignment_as_calculated": "of type II, with electrons in the second layer and holes in the first, whose edges lie 0.72 eV apart, though its smaller barrier is near enough to zero for the method's error to change the type", "first_layer": {"material": "Si0.03125Ge0.96875", "cell": "one special quasirandom structure of 32 atoms", "unstrained_a_by_Vegards_law_A": 5.643, "mean_strain_in_plane_percent": 0.12, "strain_along_growth_axis_percent": -0.03, "mean_tensile_stress_in_plane_GPa": 0.3, "mean_bond_lengths_A": {"Ge–Ge": 2.448, "Si–Ge": 2.41}, "band_gap_eV": {"HSE06": 0.812, "HSE06 with spin–orbit coupling": 0.724}, "HSE06_valleys_above_conduction_edge_eV": {"L": [0.0, 0.0, 0.02, 0.02], "Γ": [0.15], "Δ": [0.22, 0.22, 0.22], "X": [0.4, 0.4, 0.39]}, "splitting_of_top_two_valence_bands_from_its_parents_under_this_strain_eV": 0.01, "small_cells_own_highest_level_above_the_valence_edge_eV": -0.0, "structure_before_relaxing": {"cell_A": [[7.99, 0.0, 0.0], [0.0, 11.3, 0.0], [0.0, 0.0, 7.974]], "symbols": ["Si", "Ge", "Ge", "Ge", "Ge", "Ge", "Ge", "Ge", "Ge", "Ge", "Ge", "Ge", "Ge", "Ge", "Ge", "Ge", "Ge", "Ge", "Ge", "Ge", "Ge", "Ge", "Ge", "Ge", "Ge", "Ge", "Ge", "Ge", "Ge", "Ge", "Ge", "Ge"], "positions_A": [[0.0, 0.0, 0.997], [0.0, 1.412, 2.99], [1.998, 2.825, 2.99], [1.998, 4.238, 0.997], [0.0, 0.0, 4.984], [0.0, 1.412, 6.978], [1.998, 2.825, 6.978], [1.998, 4.238, 4.984], [0.0, 5.65, 0.997], [0.0, 7.062, 2.99], [1.998, 8.475, 2.99], [1.998, 9.888, 0.997], [0.0, 5.65, 4.984], [0.0, 7.062, 6.978], [1.998, 8.475, 6.978], [1.998, 9.888, 4.984], [3.995, 0.0, 0.997], [3.995, 1.412, 2.99], [5.993, 2.825, 2.99], [5.993, 4.238, 0.997], [3.995, 0.0, 4.984], [3.995, 1.412, 6.978], [5.993, 2.825, 6.978], [5.993, 4.238, 4.984], [3.995, 5.65, 0.997], [3.995, 7.062, 2.99], [5.993, 8.475, 2.99], [5.993, 9.888, 0.997], [3.995, 5.65, 4.984], [3.995, 7.062, 6.978], [5.993, 8.475, 6.978], [5.993, 9.888, 4.984]]}, "structure_after_relaxing": {"cell_A": [[7.99, 0.0, 0.0], [0.0, 11.3, 0.0], [0.0, 0.0, 7.978]], "symbols": ["Si", "Ge", "Ge", "Ge", "Ge", "Ge", "Ge", "Ge", "Ge", "Ge", "Ge", "Ge", "Ge", "Ge", "Ge", "Ge", "Ge", "Ge", "Ge", "Ge", "Ge", "Ge", "Ge", "Ge", "Ge", "Ge", "Ge", "Ge", "Ge", "Ge", "Ge", "Ge"], "positions_A": [[-0.0, -0.001, 0.997], [0.0, 1.39, 2.965], [1.993, 2.818, 2.988], [1.998, 4.238, 0.997], [0.0, -0.001, 4.986], [-0.0, 1.39, 7.008], [1.993, 2.818, 6.985], [1.993, 4.231, 4.986], [0.0, 5.649, 0.997], [0.0, 7.063, 2.992], [1.993, 8.481, 2.988], [1.971, 9.91, 0.997], [0.0, 5.649, 4.986], [0.0, 7.063, 6.981], [1.993, 8.481, 6.985], [1.997, 9.888, 4.986], [3.995, -0.0, 0.997], [3.995, 1.414, 2.991], [5.997, 2.818, 2.988], [5.993, 4.238, 0.997], [3.995, -0.0, 4.986], [3.995, 1.414, 6.981], [5.997, 2.818, 6.985], [5.998, 4.231, 4.986], [3.995, 5.65, 0.997], [3.995, 7.07, 2.987], [5.997, 8.481, 2.988], [6.02, 9.91, 0.997], [3.995, 5.649, 4.986], [3.995, 7.07, 6.985], [5.997, 8.481, 6.985], [5.993, 9.888, 4.986]]}}, "second_layer": {"material": "AlAs", "cell": "four atoms", "unstrained_a_by_Vegards_law_A": 5.665, "mean_strain_in_plane_percent": -0.26, "strain_along_growth_axis_percent": 0.2, "mean_tensile_stress_in_plane_GPa": -0.5, "mean_bond_lengths_A": {"Al–As": 2.45}, "band_gap_eV": {"HSE06": 2.061, "HSE06 with spin–orbit coupling": 1.967}, "HSE06_valleys_above_conduction_edge_eV": {"X": [0.01, 0.01, 0.0], "Δ": [0.16, 0.16, 0.15], "L": [0.87, 0.87, 0.82, 0.82], "Γ": [0.86]}, "r2SCAN_splitting_of_top_two_valence_bands_eV": 0.021, "structure_before_relaxing": {"cell_A": [[3.995, 0.0, 0.0], [0.0, 5.65, 0.0], [0.0, 0.0, 4.012]], "symbols": ["Al", "As", "Al", "As"], "positions_A": [[0.0, 0.0, 1.003], [0.0, 1.412, 3.009], [1.998, 2.825, 3.009], [1.998, 4.238, 1.003]]}, "structure_after_relaxing": {"cell_A": [[3.995, 0.0, 0.0], [0.0, 5.65, 0.0], [0.0, 0.0, 4.014]], "symbols": ["Al", "As", "Al", "As"], "positions_A": [[0.0, 0.002, 1.003], [-0.0, 1.411, 3.01], [1.998, 2.827, 3.01], [1.998, 4.236, 1.003]]}}, "superlattice_before_relaxing": {"cell_A": [[7.99, 0.0, 0.0], [0.0, 11.3, 0.0], [0.0, 0.0, 32.011]], "symbols": ["Si", "Ge", "Ge", "Ge", "Ge", "Ge", "Ge", "Ge", "Ge", "Ge", "Ge", "Ge", "Ge", "Ge", "Ge", "Ge", "Ge", "Ge", "Ge", "Ge", "Ge", "Ge", "Ge", "Ge", "Ge", "Ge", "Ge", "Ge", "Ge", "Ge", "Ge", "Ge", "Si", "Ge", "Ge", "Ge", "Ge", "Ge", "Ge", "Ge", "Ge", "Ge", "Ge", "Ge", "Ge", "Ge", "Ge", "Ge", "Ge", "Ge", "Ge", "Ge", "Ge", "Ge", "Ge", "Ge", "Ge", "Ge", "Ge", "Ge", "Ge", "Ge", "Ge", "Ge", "Al", "As", "Al", "As", "Al", "As", "Al", "As", "Al", "As", "Al", "As", "Al", "As", "Al", "As", "Al", "As", "Al", "As", "Al", "As", "Al", "As", "Al", "As", "Al", "As", "Al", "As", "Al", "As", "Al", "As", "Al", "As", "Al", "As", "Al", "As", "Al", "As", "Al", "As", "Al", "As", "Al", "As", "Al", "As", "Al", "As", "Al", "As", "Al", "As", "Al", "As", "Al", "As", "Al", "As", "Al", "As"], "positions_A": [[7.99, 11.299, 0.997], [0.0, 1.39, 2.965], [1.993, 2.818, 2.988], [1.998, 4.238, 0.997], [0.0, 11.299, 4.986], [0.0, 1.39, 7.008], [1.993, 2.818, 6.985], [1.993, 4.231, 4.986], [0.0, 5.649, 0.997], [0.0, 7.063, 2.992], [1.993, 8.481, 2.988], [1.971, 9.91, 0.997], [0.0, 5.649, 4.986], [0.0, 7.063, 6.981], [1.993, 8.481, 6.985], [1.997, 9.888, 4.986], [3.995, 11.3, 0.997], [3.995, 1.414, 2.991], [5.997, 2.818, 2.988], [5.993, 4.238, 0.997], [3.995, 11.3, 4.986], [3.995, 1.414, 6.981], [5.997, 2.818, 6.985], [5.998, 4.231, 4.986], [3.995, 5.65, 0.997], [3.995, 7.07, 2.987], [5.997, 8.481, 2.988], [6.02, 9.91, 0.997], [3.995, 5.649, 4.986], [3.995, 7.07, 6.985], [5.997, 8.481, 6.985], [5.993, 9.888, 4.986], [7.99, 11.299, 8.975], [0.0, 1.39, 10.943], [1.993, 2.818, 10.966], [1.998, 4.238, 8.975], [0.0, 11.299, 12.964], [0.0, 1.39, 14.986], [1.993, 2.818, 14.963], [1.993, 4.231, 12.964], [0.0, 5.649, 8.975], [0.0, 7.063, 10.97], [1.993, 8.481, 10.966], [1.971, 9.91, 8.975], [0.0, 5.649, 12.964], [0.0, 7.063, 14.959], [1.993, 8.481, 14.963], [1.997, 9.888, 12.964], [3.995, 11.3, 8.975], [3.995, 1.414, 10.969], [5.997, 2.818, 10.966], [5.993, 4.238, 8.975], [3.995, 11.3, 12.964], [3.995, 1.414, 14.959], [5.997, 2.818, 14.963], [5.998, 4.231, 12.964], [3.995, 5.65, 8.975], [3.995, 7.07, 10.965], [5.997, 8.481, 10.966], [6.02, 9.91, 8.975], [3.995, 5.649, 12.964], [3.995, 7.07, 14.963], [5.997, 8.481, 14.963], [5.993, 9.888, 12.964], [7.99, 0.002, 16.959], [7.99, 1.411, 18.966], [1.998, 2.827, 18.966], [1.998, 4.236, 16.959], [7.99, 0.002, 20.973], [7.99, 1.411, 22.98], [1.998, 2.827, 22.98], [1.998, 4.236, 20.973], [7.99, 0.002, 24.987], [7.99, 1.411, 26.994], [1.998, 2.827, 26.994], [1.998, 4.236, 24.987], [7.99, 0.002, 29.001], [7.99, 1.411, 31.008], [1.998, 2.827, 31.008], [1.998, 4.236, 29.001], [7.99, 5.652, 16.959], [7.99, 7.061, 18.966], [1.998, 8.477, 18.966], [1.998, 9.886, 16.959], [7.99, 5.652, 20.973], [7.99, 7.061, 22.98], [1.998, 8.477, 22.98], [1.998, 9.886, 20.973], [7.99, 5.652, 24.987], [7.99, 7.061, 26.994], [1.998, 8.477, 26.994], [1.998, 9.886, 24.987], [7.99, 5.652, 29.001], [7.99, 7.061, 31.008], [1.998, 8.477, 31.008], [1.998, 9.886, 29.001], [3.995, 0.002, 16.959], [3.995, 1.411, 18.966], [5.993, 2.827, 18.966], [5.993, 4.236, 16.959], [3.995, 0.002, 20.973], [3.995, 1.411, 22.98], [5.993, 2.827, 22.98], [5.993, 4.236, 20.973], [3.995, 0.002, 24.987], [3.995, 1.411, 26.994], [5.993, 2.827, 26.994], [5.993, 4.236, 24.987], [3.995, 0.002, 29.001], [3.995, 1.411, 31.008], [5.993, 2.827, 31.008], [5.993, 4.236, 29.001], [3.995, 5.652, 16.959], [3.995, 7.061, 18.966], [5.993, 8.477, 18.966], [5.993, 9.886, 16.959], [3.995, 5.652, 20.973], [3.995, 7.061, 22.98], [5.993, 8.477, 22.98], [5.993, 9.886, 20.973], [3.995, 5.652, 24.987], [3.995, 7.061, 26.994], [5.993, 8.477, 26.994], [5.993, 9.886, 24.987], [3.995, 5.652, 29.001], [3.995, 7.061, 31.008], [5.993, 8.477, 31.008], [5.993, 9.886, 29.001]]}, "superlattice_after_relaxing": {"cell_A": [[7.99, 0.0, 0.0], [0.0, 11.3, 0.0], [0.0, 0.0, 32.011]], "symbols": ["Si", "Ge", "Ge", "Ge", "Ge", "Ge", "Ge", "Ge", "Ge", "Ge", "Ge", "Ge", "Ge", "Ge", "Ge", "Ge", "Ge", "Ge", "Ge", "Ge", "Ge", "Ge", "Ge", "Ge", "Ge", "Ge", "Ge", "Ge", "Ge", "Ge", "Ge", "Ge", "Si", "Ge", "Ge", "Ge", "Ge", "Ge", "Ge", "Ge", "Ge", "Ge", "Ge", "Ge", "Ge", "Ge", "Ge", "Ge", "Ge", "Ge", "Ge", "Ge", "Ge", "Ge", "Ge", "Ge", "Ge", "Ge", "Ge", "Ge", "Ge", "Ge", "Ge", "Ge", "Al", "As", "Al", "As", "Al", "As", "Al", "As", "Al", "As", "Al", "As", "Al", "As", "Al", "As", "Al", "As", "Al", "As", "Al", "As", "Al", "As", "Al", "As", "Al", "As", "Al", "As", "Al", "As", "Al", "As", "Al", "As", "Al", "As", "Al", "As", "Al", "As", "Al", "As", "Al", "As", "Al", "As", "Al", "As", "Al", "As", "Al", "As", "Al", "As", "Al", "As", "Al", "As", "Al", "As", "Al", "As"], "positions_A": [[7.99, 11.334, 1.026], [0.0, 1.486, 2.947], [1.991, 2.917, 2.988], [1.998, 4.264, 0.954], [0.0, 11.387, 4.969], [0.0, 1.473, 6.994], [1.992, 2.903, 6.99], [1.993, 4.316, 4.992], [0.0, 5.672, 1.037], [0.0, 7.163, 2.98], [1.993, 8.581, 2.987], [1.96, 9.942, 0.954], [0.0, 5.735, 4.972], [0.0, 7.149, 6.97], [1.993, 8.568, 6.989], [1.996, 9.974, 4.99], [3.995, 11.317, 1.037], [3.995, 1.513, 2.976], [5.999, 2.917, 2.988], [5.992, 4.264, 0.954], [3.995, 11.387, 4.971], [3.995, 1.499, 6.97], [5.998, 2.903, 6.99], [5.997, 4.316, 4.992], [3.995, 5.674, 1.039], [3.995, 7.17, 2.976], [5.998, 8.581, 2.987], [6.031, 9.942, 0.954], [3.995, 5.735, 4.972], [3.995, 7.156, 6.973], [5.997, 8.568, 6.989], [5.994, 9.974, 4.99], [7.99, 11.386, 8.96], [-0.0, 1.473, 10.924], [1.992, 2.903, 10.974], [1.998, 4.324, 8.981], [-0.0, 11.401, 12.949], [-0.0, 1.439, 14.993], [1.998, 2.848, 14.915], [1.995, 4.335, 12.967], [-0.0, 5.736, 8.967], [-0.0, 7.151, 10.961], [1.993, 8.571, 10.975], [1.969, 9.998, 8.98], [-0.0, 5.752, 12.96], [-0.0, 7.086, 15.004], [1.998, 8.494, 14.917], [1.997, 9.988, 12.975], [3.995, 11.386, 8.965], [3.995, 1.499, 10.959], [5.999, 2.903, 10.974], [5.993, 4.324, 8.981], [3.995, 11.401, 12.961], [3.995, 1.438, 15.003], [5.992, 2.848, 14.915], [5.995, 4.335, 12.967], [3.995, 5.737, 8.965], [3.995, 7.16, 10.952], [5.998, 8.571, 10.975], [6.022, 9.998, 8.98], [3.995, 5.751, 12.95], [3.995, 7.083, 14.999], [5.992, 8.494, 14.917], [5.993, 9.988, 12.975], [7.99, -0.042, 16.963], [7.99, 1.325, 18.998], [1.997, 2.734, 18.978], [1.997, 4.18, 16.99], [7.99, -0.08, 20.996], [7.99, 1.331, 22.997], [1.997, 2.746, 22.98], [1.997, 4.156, 20.976], [7.99, -0.078, 24.999], [7.99, 1.332, 27.007], [1.998, 2.745, 26.978], [1.997, 4.157, 24.979], [7.99, -0.094, 29.004], [7.99, 1.331, 31.02], [1.996, 2.778, 31.008], [1.996, 4.149, 28.976], [7.99, 5.608, 16.97], [7.99, 6.977, 19.002], [1.998, 8.385, 18.979], [1.998, 9.83, 16.99], [7.99, 5.569, 20.996], [7.99, 6.982, 22.994], [1.997, 8.396, 22.979], [1.998, 9.807, 20.976], [7.99, 5.571, 24.992], [7.99, 6.98, 26.995], [1.998, 8.392, 26.976], [1.998, 9.807, 24.979], [7.99, 5.56, 28.993], [7.99, 7.008, 30.977], [1.992, 8.444, 31.009], [1.999, 9.801, 28.969], [3.995, -0.042, 16.969], [3.995, 1.326, 19.001], [5.993, 2.734, 18.978], [5.993, 4.18, 16.99], [3.995, -0.081, 20.996], [3.995, 1.332, 22.994], [5.993, 2.746, 22.98], [5.993, 4.156, 20.976], [3.995, -0.079, 24.992], [3.995, 1.333, 26.994], [5.993, 2.745, 26.978], [5.993, 4.157, 24.979], [3.995, -0.09, 28.99], [3.995, 1.355, 30.977], [5.994, 2.778, 31.008], [5.994, 4.149, 28.976], [3.995, 5.607, 16.968], [3.995, 6.976, 19.001], [5.993, 8.385, 18.979], [5.992, 9.83, 16.99], [3.995, 5.569, 20.996], [3.995, 6.982, 22.995], [5.993, 8.396, 22.979], [5.993, 9.807, 20.976], [3.995, 5.57, 24.994], [3.995, 6.978, 27.0], [5.992, 8.392, 26.976], [5.993, 9.807, 24.979], [3.995, 5.562, 29.003], [3.995, 7.021, 30.986], [5.999, 8.444, 31.009], [5.992, 9.801, 28.969]]}, "run_times": ["r²SCAN+rVV10 relaxation of a strained layer in VASP, 2 runs (4 to 32 atoms): 62 to 2,300 s each on 16 vCPUs (AMD EPYC, Intel Xeon).", "r²SCAN and HSE06 levels of a strained layer in VASP, 2 runs (4 to 32 atoms): 31 to 3,986 s each on 16 vCPUs (AMD EPYC, Intel Xeon).", "r²SCAN levels of a strained layer, without and with spin–orbit coupling, in VASP, 2 runs (4 to 32 atoms): 34 to 894 s each on 16 vCPUs (Intel Xeon).", "r²SCAN relaxation of the superlattice in VASP (128 atoms): 774 s on 60 vCPUs (Intel Xeon)."]}